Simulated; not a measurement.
{"formula": "RbAg(SO4)2", "space_group": "P-1", "property": "orbital make-up of the electronic states", "method": {"name": "r²SCAN, with Löwdin's projections of the states", "program": "our DFT code", "known_error": "In our tests on 61 crystals, our DFT code and VASP agreed within 0.05 eV on a centre and 1 point on a share nine times in ten, but another choice of orbitals often changes a share by 10 to 60% of itself, and typically moves a centre by 0.1 eV, or by 0.3 for an early metal's d and 0.7 for a metal's p."}, "notes": ["Our DFT code projects the states on free atoms' orbitals, made orthogonal by Löwdin's method, and our own script averages over energy, so counts and shares are approximate.", "A shell's centre is the mean energy of the middle 80% of its filled states, over all its element's atoms, and its marks are the means around their 10% and 90% points. Its count includes its share of the bonds, so a formally empty shell has one too.", "What a shell has below the lowest energy that is counted, as in the 2s bands of N, O and F, is left out, so its count can be short.", "Energies are from the valence-band top, and states are counted down to −12 eV, or −17 for Rb 4p. A shell may have gaps between its marks, so its centre is a mean and needn't be a level. Weight in a distant band can pull a mark far out, and the centre too.", "The shares of the highest filled and the lowest empty state are means over any states that are degenerate with them. Those within 0.3 eV can differ, since a flatter band nearby can outweigh that state.", "The rest of the states lies in shells that aren't named, such as most elements' outer s, or in no orbital, as between the atoms. Most metals' empty p shells aren't projected on, so their neighbours' counts and shares take in part of that weight.", "These states are calculated without spin–orbit coupling, which would split Rb 4p.", "The remaining notes are on the crystal's structure and ground state.", "In our tests on oxides and fluorides of Cu or Ag that is beyond divalent, the gap in r²SCAN was typically 45 to 65% narrower than HSE06's, which may itself be too wide."], "structure": {"cell": {"a": 4.268, "b": 5.014, "c": 8.952, "alpha": 76.27, "beta": 88.05, "gamma": 73.04}, "sites": [["Rb", "1a", 0, 0, 0], ["Ag", "1g", 0, 0.5, 0.5], ["S", "2i", 0.4484, 0.6223, 0.7326], ["O", "2i", 0.2181, 0.7372, 0.5907], ["O", "2i", 0.2466, 0.5944, 0.3077], ["O", "2i", 0.3173, 0.4587, 0.8615], ["O", "2i", 0.4811, 0.1272, 0.2412]], "relaxed_in": "r²SCAN", "starting_structure": "a calculated one from the Alexandria database"}, "values": {"filled_shells": {"Rb 4p": {"electrons_per_atom": 6.0, "centre_eV": -7.92, "lower_mark_eV": -8.0, "upper_mark_eV": -7.4}, "Ag 4d": {"electrons_per_atom": 9.2, "centre_eV": -3.61, "lower_mark_eV": -6.2, "upper_mark_eV": -1.8}, "S 3p": {"electrons_per_atom": 1.2, "centre_eV": -5.94, "lower_mark_eV": -7.8, "upper_mark_eV": -3.1}, "O 2p": {"electrons_per_atom": 4.8, "centre_eV": -2.88, "lower_mark_eV": -7.0, "upper_mark_eV": -0.4}}, "shares_within_0.3_eV_of_the_valence_band_top_percent": {"O 2p": 95, "Ag 4d": 3, "the rest": 1}, "shares_within_0.3_eV_of_the_conduction_band_bottom_percent": {"O 2p": 63, "Ag 4d": 32, "S 3p": 1, "the rest": 4}, "shares_of_the_highest_filled_state_percent": {"O 2p": 94, "Ag 4d": 6, "the rest": 1}, "shares_of_the_lowest_empty_state_percent": {"O 2p": 62, "Ag 4d": 33, "S 3p": 1, "the rest": 5}}, "ground_state": {"method": "r²SCAN", "program": "our DFT code", "energy_above_hull_meV_per_atom": 17, "magnetic_order": "none"}, "notes_on_the_results": {"notes": ["The highest energy at which Rb 4p holds most of the states is −7.79 eV, with no empty range between that and the next filled states."]}, "run_times": {"this_property": ["Our DFT code, r²SCAN single point with density of states (12 atoms, 108 k-points, 1,176-point k-mesh for the density of states): 54 s on 16 vCPUs (Intel Xeon)."]}}